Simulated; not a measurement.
{"formula": "AgVO2(IO3)2", "space_group": "Pccn", "property": "the gap, split-off energies, and Rashba and valley splittings of an insulator", "method": {"name": "a study of the band edges with spin–orbit coupling, starting from the crystal as relaxed in r²SCAN", "program": "dft", "settings": {"functional": "r2SCAN"}, "run_in": "r²SCAN with spin–orbit coupling", "as_run": ["The DFT code calculated the crystal again in r²SCAN with spin–orbit coupling, self-consistently and with no atom moved."], "in_general": "The DFT code finds the band edges self-consistently with spin–orbit coupling, on the ground state's structure. A Rashba or other linear coefficient is half the slope at which the spins' branches part, from where time reversal joins them. In r²SCAN, split-off energies lie typically 5% under the measurements in Carrier and Wei (arXiv:cond-mat/0403409). One giant Rashba splitting matches Sakano's photoemission (arXiv:1205.3005). The gaps are too narrow. The DFT code gives the levels and spins. Our own scripts take their differences and slopes, and take the crystal field out of a split-off energy by Hopfield's model."}, "notes": ["The DFT code calculated the crystal again in r²SCAN with spin–orbit coupling, self-consistently and with no atom moved.", "The crystal has an inversion, which with time reversal keeps every level twofold, so no band's spins are split."], "structure": {"cell": {"a": 10.695, "b": 17.814, "c": 14.133}, "sites": [["Ag", "8e", 0.2381, 0.1403, 0.2413], ["Ag", "8e", 0.248, 0.1347, 0.0129], ["V", "8e", 0.2312, 0.6072, 0.2371], ["V", "8e", 0.2356, 0.612, 0.9928], ["I", "8e", -0.0022, 0.5121, 0.3775], ["I", "8e", 0.0093, 0.2155, 0.6234], ["I", "8e", 0.0185, 0.7064, 0.6239], ["I", "8e", 0.0432, 0.0179, 0.375], ["O", "8e", 0.069, 0.1197, 0.6214], ["O", "8e", 0.0813, 0.1013, 0.1203], ["O", "8e", 0.1004, 0.1347, 0.8806], ["O", "8e", 0.1092, 0.1109, 0.3804], ["O", "8e", 0.1057, 0.2442, 0.7253], ["O", "8e", 0.1088, 0.6635, 0.7229], ["O", "8e", 0.1068, 0.2499, 0.0267], ["O", "8e", 0.1065, 0.5316, 0.276], ["O", "8e", 0.1142, 0.5242, 0.4723], ["O", "8e", 0.1218, 0.6724, 0.528], ["O", "8e", 0.1233, 0.6685, 0.0211], ["O", "8e", 0.1324, 0.5203, 0.9779], ["O", "8e", 0.1384, 0.5135, 0.776], ["O", "8e", 0.1386, 0.6764, 0.2225], ["O", "8e", 0.2431, 0.6266, 0.8747], ["O", "8e", 0.2469, 0.5698, 0.1261]], "relaxed_in": "r²SCAN", "starting_structure": "a measured one from the Crystallography Open Database"}, "values": {"band_gap_with_spin–orbit_coupling_in_r²SCAN_in_eV": 1.43, "split-off_energy_of_the_valence_edge_in_r²SCAN_in_eV": null, "spin_splitting_at_the_valence_edge_in_r²SCAN_in_meV": 0, "linear_coefficient_of_the_valence_edge's_spin_splitting_in_r²SCAN_in_eV_Å": 0, "share_of_Rashba's_pattern_in_the_valence_edge's_spins_in_r²SCAN_in_%": 0, "share_of_the_valence_edge's_spins_on_one_axis_in_r²SCAN_in_%": null, "overall_share_of_the_valence_edge's_spins_on_one_axis_in_r²SCAN_in_%": null, "split-off_energy_of_the_conduction_edge_in_r²SCAN_in_eV": null, "spin_splitting_at_the_conduction_edge_in_r²SCAN_in_meV": 0, "linear_coefficient_of_the_conduction_edge's_spin_splitting_in_r²SCAN_in_eV_Å": 0, "share_of_Rashba's_pattern_in_the_conduction_edge's_spins_in_r²SCAN_in_%": 0, "share_of_the_conduction_edge's_spins_on_one_axis_in_r²SCAN_in_%": null, "overall_share_of_the_conduction_edge's_spins_on_one_axis_in_r²SCAN_in_%": null, "valley_splitting_of_the_valence_edge_in_r²SCAN_in_meV": 0}, "notes_on_the_results": {"notes": ["Band gap with the coupling: 1.43 eV, direct, at Γ, against 1.48 eV without it.", "Without the coupling, neither edge is a threefold level that lies clear of the other bands, so no split-off energy is given."]}, "run_times": {"this_calculation": ["r²SCAN+SOC single point with band energies (192 atoms, 4 k-points, with a search for the band edges over many further k-points): 10 min on 16 vCPUs (AMD EPYC)."]}}